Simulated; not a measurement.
{"formula": "NdSmBr5", "space_group": "P2_1/m", "property": "refractive index and optical absorption", "method": {"name": "r²SCAN+rVV10 by independent particles, moved to HSE06's gap, without excitons, local fields, phonons or spin–orbit coupling", "program": "our DFT code", "known_error": "We have no test on magnets or with 4f electrons held in the core, and in our tests on 54 other crystals with direct gaps over 1.2 eV, it missed the refractive index measured below the gap by 3% on average."}, "notes": ["The onsets share the error of HSE06's gap. We have no test on such magnets, and in our tests on 44 magnetic insulators of 3d metals HSE06 missed the measured gap by 0.7 eV on average.", "The remaining notes are on the crystal's structure and ground state.", "Nd and Sm are calculated as trivalent, with their 4f electrons held in the core, so those moments and levels are left out. Their PAW files are pslibrary's, regenerated with an added f projector that was set by agreement with VASP.", "r²SCAN+rVV10 can choose the wrong magnetic order, or give one to a crystal that really has none."], "caution": "The crystal's structure or ground state is in some doubt; see the notes after the results.", "values": {"refractive_index_at_long_wavelengths": 2.35, "electronic_permittivity": 5.51, "refractive_index_at_589_nm": 2.13, "refractive_index_at_589_nm_by_polarisation": {"nearly perpendicular to the bc plane": 1.92, "along b": 2.33, "at 6° from c": 2.21}, "birefringence_at_long_wavelengths": 0.332, "birefringence_at_589_nm": 0.408, "abbe_number": null, "onset_of_direct_absorption_at_1_per_μm_eV": 1.08, "onset_above_band_gap_eV": 0.17, "onset_of_direct_absorption_at_10_per_μm_eV": 1.83, "direct_absorption_at_589_nm_per_μm": 12, "efficiency_of_an_ideal_solar_cell_0.5_μm_thick_by_direct_absorption_percent": 23.5}, "structure": {"cell": {"a": 7.792, "b": 4.106, "c": 13.188, "beta": 89.36}, "sites": [["Nd", "2e", 0.0816, 0.25, 0.1607], ["Sm", "2e", 0.5783, 0.25, 0.6583], ["Br", "2e", 0.1509, 0.25, 0.9289], ["Br", "2e", 0.3098, 0.25, 0.4894], ["Br", "2e", 0.6624, 0.25, 0.2755], ["Br", "2e", 0.6446, 0.25, 0.8792], ["Br", "2e", 0.954, 0.25, 0.6759]], "relaxed_in": "r²SCAN+rVV10", "starting_structure": "a calculated one from the Alexandria database"}, "ground_state": {"method": "r²SCAN+rVV10", "program": "our DFT code", "energy_above_hull_meV_per_atom": 0, "magnetic_order_without_4f_moments": "antiferromagnetic"}, "notes_on_the_results": {"notes": ["Every transition is moved up by 0.33 eV, which makes the least direct gap 1.08 eV, as in HSE06. The band gap in HSE06 is 0.91 eV, and without phonons nothing is absorbed between the two.", "The transition across r²SCAN+rVV10's least direct gap is weak: its Kane energy 2|p|²/m is 0.12 eV, as a mean over polarisations. That is summed over the 2 transitions within about 0.03 eV of the lowest. The first transition at that point whose mean Kane energy is 1 eV or more lies 1.54 eV higher.", "The polarisations' onsets lie close together: their spread, from where one reaches 1 per μm to where all do, is 0.05 eV.", "Up to 8 eV, the mean ε₂, smoothed by 0.1 eV, has peaks of 1.2 at 1.2 eV, 2.9 at 2.0 eV, 3.2 at 2.7 eV and 8.5 at 7.2 eV.", "Light of 589 nm lies above the direct gap, so the index there is the real part of a complex one, which we haven't tested and which can change fast with the wavelength. The mean index doesn't rise from 656 nm to 486, where it is 2.52 and 2.21, so it has no Abbe number.", "Sunlight (AM1.5G) offers 52.1 mA/cm² above the band gap of 0.91 eV, of which a film 500 nm thick on a mirror, with no reflection at its front, absorbs 41.3 by direct transitions. With only the radiative loss of a perfect absorber with that gap, a film's efficiency would be 23.5%.", "In a magnet one shift for all transitions is crude, and those within an ion's own shell, which colour many such crystals, are missing. The 4f electrons of Nd and Sm are held in the core, so every transition from or to them is missing, and the real crystal can absorb light below these onsets.", "The remaining notes are on the crystal's structure and ground state.", "The crystal's strongest bonds, judged by their lengths, formed layers before its relaxation, and now form a three-dimensional network.", "Sm's empty 4f level may really lie below the conduction band, and narrow the gap. Sm is really divalent in salts such as its diiodide, but is held trivalent here. This crystal's salt-forming anions can't take three electrons from each Sm, so it may really hold Sm²⁺, with another gap, volume and energy, or lie above a mixture that does. Nd is really divalent in salts such as its diiodide, but is held trivalent here. This crystal's salt-forming anions can't take three electrons from each Nd, so it may really hold Nd²⁺, with another gap, volume and energy, or lie above a mixture that does."]}, "run_times": {"this_property": ["Our DFT code, HSE06 single point with band energies (28 atoms, 10 k-points, bands at 8 k-points, spin-polarised): 17 min on 32 vCPUs (Intel Xeon).", "Our DFT code, r²SCAN+rVV10 single point with independent-particle optics (28 atoms, 48 k-points, 301 bands, k·p interpolation between the k-points, spin-polarised): 5.7 min on 16 vCPUs (Intel Xeon).", "Our DFT code, r²SCAN+rVV10 single point with independent-particle optics (28 atoms, 48 k-points, 1 k-point for the optics, 84 empty bands, spin-polarised): 54 s on 16 vCPUs (Intel Xeon).", "Together these used 11 vCPU-hours."]}}